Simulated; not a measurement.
{"formula": "CuInSnS4", "space_group": "Imma", "property": "dielectric response", "method": {"name": "r²SCAN perturbation theory, at 0 K", "program": "dft", "known_error": "In our tests against measurements, in r²SCAN, electronic permittivities over 5, in transition metals' compounds, were typically 16% too high (12 crystals), and static ones under 20 in those compounds were 13% off (10, mostly measured at room temperature)."}, "notes": ["In our tests on crystals that have gaps under 1.5 eV and no Pb or Bi, the electronic permittivity was up to 40% off.", "Our six compounds of Cu had electronic permittivities 15 to 38% too high.", "The indices and the reflectance, at normal incidence, hold well below the gap and above the vibrations, and the polarisability is by Clausius and Mossotti's relation. A single permittivity is a mean over directions, and the single index and the reflectance follow from the mean electronic permittivity. The principal indices are listed lowest first, and the birefringence is their spread.", "Tensors have x along a and y in the plane of a and b, and a Born tensor is that of the atom at its site's listed position, with a row for each direction of the field. An element's sites are numbered in the structure's order.", "The listed frequencies are harmonic, at Γ and transverse, with each degenerate set given once. Stability away from Γ wasn't calculated.", "The values leave out spin–orbit coupling.", "The remaining notes are on the crystal's structure and ground state.", "r²SCAN puts Cu's and Ag's filled d levels too high, so such a compound's gap is typically 0.6 to 1.1 eV too narrow, and can close."], "caution": "Some of these results are doubtful; see the notes after them.", "values": {"static_permittivity": 14.1, "electronic_permittivity": 8.92, "ionic_permittivity": 5.22, "refractive_index": 2.99, "principal_refractive_indices": [2.945, 3.001, 3.014], "birefringence": 0.069, "reflectance_below_the_gap": 0.248, "electronic_polarisability_Å3_per_formula_unit": 25.2, "static_permittivity_tensor": [[15.2, 0, 0], [0, 13.4, 0], [0, 0, 13.8]], "electronic_permittivity_tensor": [[8.67, 0, 0], [0, 9.08, 0], [0, 0, 9.0]], "born_charges_e": [{"site": "Cu", "mean": 0.6, "tensor": [[0.56, 0, 0], [0, 0.67, 0], [0, 0, 0.58]]}, {"site": "In", "mean": 3.37, "tensor": [[3.06, 0, 0], [0, 3.65, 0.8], [0, 0.95, 3.39]]}, {"site": "Sn", "mean": 3.98, "tensor": [[4.86, 0, 0.62], [0, 3.24, 0], [0.48, 0, 3.83]]}, {"site": "S1", "mean": -2.06, "tensor": [[-2.36, 0, 0], [0, -1.96, -0.19], [0, -0.04, -1.87]]}, {"site": "S2", "mean": -1.91, "tensor": [[-1.88, 0, -0.03], [0, -1.82, 0], [-0.19, 0, -2.03]]}], "infrared_active_frequencies_cm-1": [56, 63, 78, 87, 94, 94, 148, 160, 172, 201, 219, 230, 231, 243, 253, 293, 302, 308, 319, 352], "permittivity_that_each_adds": [0.0, 0.0, 0.01, 0.08, 0.04, 0.3, 0.27, 0.14, 0.01, 0.11, 1.74, 1.07, 0.94, 0.06, 0.04, 0.11, 0.17, 0.05, 0.08, 0.01], "other_optical_frequencies_cm-1": [59, 89, 94, 102, 112, 195, 196, 199, 207, 209, 241, 249, 258, 263, 293, 303, 303, 306, 353], "highest_polar_longitudinal_frequency_cm-1": 353}, "measured": ["Measured on InCuSnS4 (alloy, Fd-3m): highest zone-centre phonon 353 cm⁻¹ (Raman)."], "structure": {"cell": {"a": 7.462, "b": 7.426, "c": 10.51}, "sites": [["Cu", "4e", 0, 0.25, 0.6164], ["In", "4a", 0, 0, 0], ["Sn", "4c", 0.25, 0.25, 0.25], ["S", "8h", 0, 0.0054, 0.2512], ["S", "8i", 0.2446, 0.25, 0.0065]], "relaxed_in": "r²SCAN", "starting_structure": "a calculated one from the Materials Project"}, "ground_state": {"method": "r²SCAN", "program": "dft", "energy_above_hull_meV_per_atom": 0, "magnetic_order": "none"}, "notes_on_the_results": {"notes": ["The k-mesh may be coarse for the vibrations. It wasn't refined further, since a small error in their forces would change the static permittivity by under 4%.", "The least direct gap is only 0.82 eV in r²SCAN, whose gaps are usually too narrow, so the electronic permittivity and the figures that grow with it may be too large. In our tests r²SCAN's ε∞ was 7% above measurement in GaAs, but 29% in Cu₂O, whose band edge has d states.", "Of the 5.22 that the ions add to the mean permittivity, 1.74 comes from the vibration at 219 cm⁻¹ (kinetic energy 74% S and 19% Sn), 1.07 from that at 230 cm⁻¹ (68% S and 27% Sn) and 0.94 from that at 231 cm⁻¹ (75% S, 15% Sn and 11% In). The lowest vibration that adds 0.1 or more is at 94 cm⁻¹ (45% Cu, 45% Sn and 10% S), and adds 0.30. The polar vibrations' mean frequency, weighted by what each adds and taken over inverse squares, is 192 cm⁻¹. That leaves out those under 94 cm⁻¹, which together add only 0.09.", "The lowest optical vibration's kinetic energy is 69% In, 19% Sn and 12% S, and the highest one's 100% S.", "The structure's symmetry forbids piezoelectricity."]}, "run_times": {"this_property": ["r²SCAN DFPT Γ-point phonons, permittivity and Born charges with their ground state (14 atoms, 72 k-points, 7×7×7 k-mesh for the density and further k-points of its own for the field's response): 3.7 min on 16 vCPUs (AMD EPYC)."]}}